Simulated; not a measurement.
{"formula": "BiIn4SnSe8", "space_group": "R3m", "property": "plasma frequency and Fermi velocity", "method": {"name": "r²SCAN+rVV10", "program": "The DFT code and BoltzTraP2 26.3.1", "known_error": "In our tests on 28 metals, its plasma frequencies missed the measured ones by 13% in the median and were mostly too high, most of all in the magnets Fe and FeSn, at 1.7 and 2.6 times the measured."}, "notes": ["BoltzTraP2 interpolated the bands from 65 irreducible k-points. The sums over the Fermi surface are at 300 K, without spin–orbit coupling. The plasma frequency is Drude's, unscreened. All electrons are taken to have one mean free path λ, which isn't calculated. Correlations that make electrons heavier are left out."], "values": {"plasma_frequency_eV": 2.4, "rms_fermi_velocity_1e5_m_per_s": 6.03, "resistivity_times_mean_free_path_1e-16_ohm_m2": 51.8, "lowest_plasma_frequency_eV": 2.17, "highest_plasma_frequency_eV": 2.82, "resistivity_times_mean_free_path_along_best_axis_1e-16_ohm_m2": 39.4, "resistivity_times_mean_free_path_along_worst_axis_1e-16_ohm_m2": 61.6}, "structure": {"cell": {"a": 8.133, "c": 21.181}, "sites": [["Bi", "3a", 0, 0, 0], ["In", "3a", 0, 0, 0.3739], ["In", "9b", 0.1663, 0.8337, 0.8367], ["Sn", "3a", 0, 0, 0.6357], ["Se", "3a", 0, 0, 0.2418], ["Se", "3a", 0, 0, 0.772], ["Se", "9b", 0.1588, 0.8412, 0.0931], ["Se", "9b", 0.1751, 0.8249, 0.5774]], "relaxed_in": "r²SCAN+rVV10", "starting_structure": "a calculated one from the Alexandria database"}, "ground_state": {"method": "r²SCAN+rVV10", "program": "dft", "energy_above_hull_meV_per_atom": 93, "magnetic_order": "none"}, "notes_on_the_results": {"notes": ["The plasma frequency is 2.17 eV in the ab plane and 2.82 along c, with a root mean square of 2.40. On their own k-mesh, these sums have 0.18 states per eV and atom at the Fermi level.", "The resistivity times λ is 61.6 × 10⁻¹⁶ Ω m² in the ab plane and 39.4 along c, with a harmonic mean of 51.8."]}, "run_times": {"this_property": ["r²SCAN+rVV10 single point with band energies, 3 runs (14 atoms, 5×5×5 k-mesh): from 23 s (bands at 32 k-points) to 81 s (bands at 320 k-points) on 16 vCPUs (Intel Xeon), summing to 2.1 min.", "BoltzTraP2, band interpolation and Boltzmann transport, 2 runs (14 atoms, 4 bands): 2 s (32 irreducible k-points) and 2 s (65 irreducible k-points) on 4 vCPUs (AMD EPYC).", "Together these used 35 vCPU-minutes."]}}